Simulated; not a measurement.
{"formula": "Mg4ZnO5", "space_group": "C2/m", "property": "point defect", "of": {"defect": "Sm on Zn's site"}, "method": {"name": "HSE06 supercell at one k-point, with the atoms held where r²SCAN left them after a search in PBEsol, and corrected for its size, with the 4f electrons of Sm held in the core, as many as Sm³⁺ has", "program": "VASP 6.6.1, with our DFT code for the band gap and the permittivities, and pydefect 0.10.1 for the correction", "known_error": "This sort of defect wasn't checked systematically, but donors' levels deeper than 0.1 eV were 0.3 eV from measured ones on average, and anion vacancies' 0.5 eV; any level at which the 4f shell of Sm gains or loses an electron is missing, and so is any charge that needs one."}, "notes": ["Charges from +1 to −1 were calculated, in a supercell of 100 atoms whose images lie 9.9 Å apart. There, at one mean-value k-point, away from Γ, VASP relaxed eleven defect structures with PBEsol, and then, with r²SCAN, the best at each charge that the defect held. A relaxation stops, often at its first step in the second functional, once it is predicted to gain under 4 meV more in the first or 8 meV in the second, and that gain is counted. One that runs out of steps may have up to 50 meV left. The size correction (after Kumagai and Oba) uses a static permittivity of 11.5 to 12.3 by axis.", "Only the nearest neighbours are listed, so longer bonds may be left out.", "The remaining notes are on the crystal's structure and ground state.", "The gap in r²SCAN is typically 20 to 30% too narrow, by our tests."], "caution": "Some of these results are doubtful; see the notes after them.", "structure": {"cell": {"a": 9.89, "b": 2.984, "c": 7.304, "beta": 119.53}, "sites": [["Mg", "4i", 0.2017, 0, 0.7996], ["Mg", "4i", 0.4016, 0, 0.602], ["Zn", "2a", 0, 0, 0], ["O", "2c", 0, 0, 0.5], ["O", "4i", 0.2013, 0, 0.303], ["O", "4i", 0.3974, 0, 0.1022]], "relaxed_in": "r²SCAN", "starting_structure": "a calculated one from the Alexandria database"}, "values": {"host_band_gap_eV": 5.4, "stable_charges": [1, 0], "further_charges_may_be_stable": true, "transition_levels": [{"charges": "+1/0", "above_valence_band_eV": null, "below_conduction_band_eV": null}]}, "ground_state": {"method": "r²SCAN", "program": "our DFT code", "energy_above_hull_meV_per_atom": 18, "magnetic_order": "none"}, "notes_on_the_results": {"notes": ["VASP then ran HSE06 on two of the defect's structures and on the perfect cell, with the atoms held. Those are the states that were stable in r²SCAN or might become so, and the hybrid hasn't tested any other charge. The valence-band top is the perfect cell's highest level, moved by r²SCAN's step from its k-point to the true top, and the gap of 5.4 eV is HSE06's by our DFT code.", "As the Fermi level rises through the gap, the defect's charge goes from +1 to 0. (+1/0) isn't settled: at a charge of 0, the study in r²SCAN, with self-interaction taken out, traps its electron, and the hybrid binds it less than that study does, and by under 0.6 eV if at all, on a structure from that study. It isn't known whether the defect can turn negative.", "Counting from the valence-band top, the study from r²SCAN's energies, in the same gap, has (+1/0) at 5.03 eV. That study's energy at a charge of 0 isn't plain r²SCAN's, whose self-interaction tends to spread a carrier. The trapped electron's energy is taken from its orbital, as calculated in the same structure without that carrier. Not all of that study's levels are settled.", "At a charge of +1, it has 6 O at 2.26 Å, where Zn had 6 O at 2.13 Å.", "With self-interaction taken out, the study in r²SCAN traps an electron 0.36 eV from the conduction-band bottom, at a charge of 0. Methods can differ by half an eV or more on such a carrier, even on one structure.", "The 4f electrons of Sm are held in the core, so any band edge, level or trapping that they would bring is left out. At a charge of −1 the extra electrons spread widely from each of the search's usual starting structures that settled in PBEsol, whose conduction band lies too low. So four distorted starting structures were relaxed again at a k-point where that band lies 1.10 eV higher. The lowest structure that kept those electrons localised was relaxed in r²SCAN at the usual k-point, and kept them there too.", "These further numbers aren't settled. A state at a charge of 0 isn't counted, since a carrier is bound less than in r²SCAN with its self-interaction taken out. If it is counted, then by HSE06's own states, at +1 and 0, (+1/0) lies 0.34 eV inside the conduction band.", "No starting structure put a second electron into the first one's distortion, so a state with two may lie lower than any here, which would deepen its level or add one.", "HSE06 often makes so wide a gap too narrow, by a few tenths of an eV or, in the widest, by over 2 eV, so levels may lie further from one edge or both than is given, and one just inside the true gap may be missed."]}, "run_times": {"this_property": ["Our DFT code, r²SCAN single point (10 atoms, 108 k-points): 5 s on 4 vCPUs (Intel Xeon 6975P-C).", "Our DFT code, HSE06 single point with band energies (10 atoms, 81 k-points, bands at 4 k-points): 25 s on 16 vCPUs (AMD EPYC).", "Our DFT code, r²SCAN single point with band energies (10 atoms, 225 k-points, bands at 4 k-points): 6 s on 4 vCPUs (AMD EPYC 9R45).", "Our DFT code, r²SCAN DFPT Γ-point phonons, permittivity and Born charges with their ground state (10 atoms, 108 k-points, further k-points of its own for the field's response): 68 s on 4 vCPUs (Intel Xeon Platinum 8488C).", "pydefect, finite-size charge corrections, 16 runs: 2 to 6 s each on 4 vCPUs (AMD EPYC), summing to 52 s.", "Its runs, timed or not, include those on the perfect crystal, and the semilocal search for the defect's structures."]}}